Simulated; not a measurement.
{"title": "Diffusion of Rh through ZrB₂, by Zr vacancies", "series": ["Guests in ZrB₂, on the Zr site", "Rh in conducting borides, oxides and phosphides, on a metal's site"], "method": "Plane-wave PAW DFT in our DFT code, in a neutral periodic cell of the ideal crystal, of fixed size, at 0 K, with no zero-point energy or spin–orbit coupling. The learned potential PET-OMat-S 1.0 proposed starting structures, and gives none of the values. r²SCAN relaxed them with quicker settings: a 2×2×2 k-mesh, a smearing of 0.2 eV, coarser grids, larger cores for a host's late metals, and plane waves that fade out around 390 eV. r²SCAN's energies are single points at those structures, on a 5×5×5 mesh (interpolated from a coarser one) with that cutoff at 450 eV and a search for lower electronic and magnetic states, and are extrapolated from a smearing of 0.1 eV to none. PBEsol, RPBE and optB86b-vdW gave single points on the coarse mesh, with spin only where r²SCAN has moments and with those structures stretched to each one's own lattice, and take r²SCAN's correction for the mesh.", "search": "The potential found 10 forms and tried 65 paths between them. r²SCAN then made 20 relaxations, screened the saddles that could matter by single points, and made 11 climbing-image elastic bands, from bent starts. No saddle's vibrations were calculated. The search allows one vacancy, within 5.8 Å of the guest, and at most one host atom on a wrong site, so it leaves out clusters of vacancies. This is diffusion through the perfect lattice, while in a real film grain boundaries are often much faster.", "definitions": "The migration barrier is the highest saddle of the lowest path found on which the guest can travel without end, over the defect's lowest form. The pair has to travel as a whole, so the vacancy must also get round the guest, or leave it and come back. A binding energy is positive where the two attract. The activation energies are the highest saddle over the lone guest on its site, with and without the cost of making the vacancy, and hold at low temperature while few guests are paired. But where a vacancy costs less than the binding energy, most guests on these sites are paired in equilibrium, so the one with equilibrium vacancies counts from the pair, and equals the migration barrier. Clusters aren't allowed for. A guest that prefers another sort of site has to pay that difference too. A removed host atom goes to a reservoir at either of two limits. Each is where the host meets that pure element (hexagonal close-packed Zr; α-rhombohedral B) or, if that comes first, where the other element's vacancies cost nothing. Each method has its own limits, which are named as in r²SCAN. These are outer bounds, which ignore antisites, the host's other compounds and any that the guest would form. A relaxation volume is by how much the defect would swell the crystal at a fixed shape (which the bulk modulus also assumes), and directions are on the conventional cell's three axes.", "known_errors": "Against measurements, the main method's activation energies with equilibrium vacancies, taken at a pure element's chemical potential or midway between the two and not at these records' narrower limits, were 51% off on average (2.25 eV, and at worst 101% too high, for Mo in MoSi₂) for 10 cases in TiC, ZrC, NbC, NiAl, MoSi₂, TiSi₂, CoSi₂ and TiN, and 9 were too high. That misses our mark for the values. The other functionals erred alike. The cell's size and the search's limits explain a part. The rest, which wasn't tested, is probably that real samples are off stoichiometry, and diffuse by clusters of defects or along boundaries. So diffusion in a real film may be many decades faster. The barrier wasn't checked apart from the other terms. In tests, a final mesh 1.6 times as dense moved 9 barriers by 0.01 eV on average (0.4% of their size, and 0.03 eV at most), and 21 vacancies' formation energies by 0.03 eV on average (1.4% of their size, and 0.13 eV at most). Cells of twice the size moved 14 barriers by 0.09 eV on average (3.0% of their size, and 0.39 eV at most), and 12 vacancies' formation energies by 0.07 eV on average (2.3% of their size, and 0.29 eV at most). VASP in our DFT code's place moved 7 barriers by 0.01 eV on average (0.3% of their size, and 0.02 eV at most), and 4 vacancies' formation energies by 0.01 eV on average (0.3% of their size, and 0.02 eV at most). The search can miss a lower path or form. Of 53 routes that a test searched again, twice as hard and with other potentials, 4 ended with a saddle or a resting form over 0.1 eV lower, and 2 with one that much higher, by up to 23% of the barrier. Binding energies are less sure in proportion. The denser mesh moved 7 of them by 0.03 eV on average (9% of their size, and 0.06 eV at most), and the larger cells moved 10 by 0.04 eV (10%, and 0.14 eV at most).", "host": {"name": "ZrB₂", "structure": "AlB₂ type", "space_group": "P6/mmm (191)", "r²SCAN lattice constants, Å": [3.168, 3.168, 3.551], "r²SCAN bulk modulus, GPa": 243, "supercell": "192 sites, at least 12.67 Å from their images", "formation energy, eV per atom": {"r²SCAN": -1.07, "PBEsol": -1.08, "RPBE": -1.0, "optB86b-vdW": -1.05}, "r²SCAN mean Bader charges, e": {"Zr": 1.65, "B": -0.83}, "r²SCAN chemical potentials, in eV from the pure elements'": {"Zr-rich": {"Zr": 0.0, "B": -1.6}, "B-rich": {"Zr": -3.2, "B": 0.0}}}, "values": {"migration barrier, eV": {"r²SCAN": 4.54, "PBEsol": 4.88, "RPBE": 4.53, "optB86b-vdW": 4.68}, "vacancy's formation energy, eV": {"against pure Zr": {"r²SCAN": 5.22, "PBEsol": 5.71, "RPBE": 5.01, "optB86b-vdW": 5.39}, "Zr-rich": {"r²SCAN": 5.22, "PBEsol": 5.71, "RPBE": 5.01, "optB86b-vdW": 5.39}, "B-rich": {"r²SCAN": 2.02, "PBEsol": 2.47, "RPBE": 2.02, "optB86b-vdW": 2.24}}, "activation energy with equilibrium vacancies, eV": {"Zr-rich": {"r²SCAN": 9.43, "PBEsol": 10.09, "RPBE": 9.13, "optB86b-vdW": 9.59}, "B-rich": {"r²SCAN": 6.23, "PBEsol": 6.85, "RPBE": 6.14, "optB86b-vdW": 6.43}}, "binding energy of the lowest pair, eV": {"r²SCAN": 0.33, "PBEsol": 0.49, "RPBE": 0.41, "optB86b-vdW": 0.49}, "activation energy at a fixed concentration of vacancies, eV": {"r²SCAN": 4.2, "PBEsol": 4.38, "RPBE": 4.12, "optB86b-vdW": 4.19}, "r²SCAN binding energy of a pair 5.49 Å apart, partly with the quicker settings, eV": -0.2, "the path's highest hop that moves the guest": {"in which": "the guest moves 2.66 Å", "its top over the lowest pair, eV": {"r²SCAN": 2.33, "PBEsol": 2.67, "RPBE": 2.35, "optB86b-vdW": 2.5}}, "directions": "That barrier is for travel within the (0 0 1) plane or any equivalent. No way in all three dimensions was established. A vacancy that goes further than 5.8 Å from the guest wasn't tried, and might open more directions at that barrier.", "agreement": "r²SCAN, PBEsol, RPBE and optB86b-vdW put the migration barrier from 4.53 to 4.88 eV, a spread of 8% of r²SCAN's value."}, "rates": {"about": "Each is log₁₀ of a rate in s⁻¹, as ν exp(−E/kT) with that functional's energy. ν is 5 THz, the frequency in a sine-shaped well of the limiting hop's r²SCAN height, length and mass. That leaves out the entropy and the number of equivalent hops, which can add two or more decades, and an error of 0.1 eV is 0.75 decades at 400 °C.", "one pair's passages over the highest saddle": {"100 °C": {"r²SCAN": -48.6, "PBEsol": -53.1, "RPBE": -48.5, "optB86b-vdW": -50.5}, "400 °C": {"r²SCAN": -21.3, "PBEsol": -23.8, "RPBE": -21.2, "optB86b-vdW": -22.3}, "800 °C": {"r²SCAN": -8.6, "PBEsol": -10.2, "RPBE": -8.6, "optB86b-vdW": -9.3}}}, "the lowest form, in r²SCAN": {"form": "The guest is on a site of Zr, 0.25 Å from its centre. Empty site: Zr (2.9 Å from the guest).", "guest's nearest atoms' distances, Å": {"B": [2.38, 2.38, 2.39, 2.39, 2.54, 2.54, 2.56, 2.56, 2.71, 2.71, 2.72, 2.72], "Zr": [3.0, 3.03]}, "guest's Bader charge, e": 0.07, "guest's Bader volume, Å³": 15.5, "guest's moment, μB": 0.0, "relaxation volume, Å³": -7.7, "atoms around the guest (x y z from it, Å)": "B 1.43 -0.72 1.76; B 1.43 -0.72 -1.76; B -0.12 -1.61 1.76; B -0.12 -1.61 -1.76; B 1.43 1.10 1.79; B 1.42 1.10 -1.79; B -1.69 -0.70 1.79; B -1.69 -0.70 -1.79; B -0.14 2.03 1.79; B -0.14 2.03 -1.79; B -1.71 1.12 1.79; B -1.71 1.12 -1.80; Zr 3.00 0.17 0.00; Zr -1.67 -2.52 0.00; Zr 1.43 2.93 0.00; Zr -3.28 0.21 0.00; Zr -1.71 2.93 0.00"}, "the highest saddle, in r²SCAN": {"on a hop in which": "an atom of Zr moves 3.07 Å", "that atom's nearest atoms' distances, Å": {"B": [2.17, 2.17, 2.45, 2.45, 2.65, 2.65, 2.65, 2.65], "Rh": [2.65]}, "guest's nearest atoms' distances, Å": {"B": [2.25, 2.25, 2.4, 2.4, 2.4, 2.41, 2.8, 2.81, 2.81, 2.81], "Zr": [2.65, 2.76, 2.77]}, "guest's Bader charge, e": -0.32, "guest's Bader volume, Å³": 15.0, "guest's moment, μB": 0.0, "relaxation volume, Å³": 0.5, "atoms around the guest (x y z from it, Å)": "B -1.15 0.67 -1.82; B -1.15 0.66 1.82; B -1.10 -1.15 -1.79; B 0.45 1.53 -1.79; B -1.10 -1.15 1.80; B 0.45 1.53 1.80; Zr 2.30 -1.33 0.00; Zr -2.75 -0.25 0.00; Zr -1.15 2.51 0.00; B 0.52 -2.07 -1.82; B 2.06 0.59 -1.82; B 0.52 -2.07 1.82; B 2.06 0.59 1.82; Zr -1.03 -2.96 0.00; Zr 2.05 2.38 0.00; B 2.07 -1.19 -2.15; B 2.07 -1.19 2.16"}, "path": {"about": "Energies here are r²SCAN's with the quicker settings, over form A, which is the lowest with the final ones. These hops can be repeated without end, and each round advances the guest by 1.58 Å along [1 0 0] on average.", "forms": {"A": {"energy, eV": 0.0, "form": "The guest is on a site of Zr, 0.25 Å from its centre. Empty site: Zr (2.9 Å from the guest)."}}, "hops": [{"from": "A", "to": "A", "in which": "an atom of Zr moves 3.07 Å", "top, eV": 4.45}, {"from": "A", "to": "A", "in which": "the guest moves 2.66 Å", "top, eV": 2.32}]}, "run_times": ["r²SCAN relaxation of the perfect supercell, in our DFT code (192 atoms): 78 s on 16 vCPUs (AMD EPYC).", "r²SCAN single points at the full cutoff, on the fine mesh with a search for lower electronic states, and on the coarse mesh, in our DFT code, 2 runs (191 to 192 atoms): 702 to 731 s each on 16 vCPUs (AMD EPYC).", "single points in PBEsol, RPBE, optB86b-vdW, in our DFT code, 2 runs (191 to 192 atoms): 159 to 160 s each on 8 vCPUs (AMD EPYC).", "relaxations of a reference crystal or molecule in each functional, in our DFT code, 8 runs (1 to 36 atoms): 6 to 37 s each on 8 vCPUs (AMD EPYC).", "a search for forms and paths with the learned potential PET-OMat-S 1.0, which only proposes structures (191 atoms): 3,123 s on 8 vCPUs (AMD EPYC).", "a stretch of the search for the lowest path, which is many r²SCAN relaxations and elastic bands, in our DFT code (191 atoms): 1,113 s on one H100.", "r²SCAN single points at the full cutoff, on the fine mesh with a search for lower electronic states, and on the coarse mesh, in our DFT code, 4 runs (191 to 192 atoms): 31 to 41 s each on one H100.", "single points in PBEsol, RPBE, optB86b-vdW, in our DFT code, 2 runs (191 to 192 atoms): 14 to 58 s each on one H100.", "a search for single sites' forms with the learned potential PET-OMat-S 1.0, which only proposes structures, 2 runs (191 to 192 atoms): 108 to 496 s each on 4 vCPUs (Intel Xeon).", "r²SCAN relaxations of one site, in our DFT code, 2 runs (191 to 192 atoms): 77 to 753 s each on 8 vCPUs (AMD EPYC, AMD EPYC 9755)."]}